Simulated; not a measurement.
{"formula": "C7H13N3O5", "space_group": "P2_1", "property": "Bader charges", "method": {"name": "r²SCAN+rVV10, with Bader's analysis of the density", "program": "our DFT code", "known_error": "In our tests on over 100 crystals, our DFT code's and VASP's mean charges of an element differed by 0.01 e in the median, and by about 0.3 e at most, in perchlorates, where our DFT code's match a calculation with all the electrons."}, "notes": ["Sites are numbered by element in the order of the structure's list, and are given only where an element's atoms differ by 0.05 e or more.", "A Bader charge is not an oxidation state: in a salt it's usually smaller, and in an alloy it also counts how the atoms share the space.", "Our own script averages the atoms' charges, and gives any maximum of the density on a bond between two like atoms of a non-metal or metalloid to those atoms.", "The remaining notes are on the crystal's structure and ground state.", "In a crystal of molecules, the gap in r²SCAN+rVV10 was typically 35 to 45% narrower than by G₀W₀ in our tests."], "structure": {"cell": {"a": 5.723, "b": 7.717, "c": 10.664, "beta": 101.33}, "sites": [["C", "2a", 0.0029, 0, 0.0955], ["C", "2a", 0.0554, 0.788, 0.6395], ["C", "2a", 0.0939, 0.1205, 0.2062], ["C", "2a", 0.1413, 0.2229, 0.4682], ["C", "2a", 0.1681, 0.0296, 0.7699], ["C", "2a", 0.2903, 0.039, 0.3067], ["C", "2a", 0.3587, 0.1712, 0.4146], ["H", "2a", 0.073, 0.1099, 0.511], ["H", "2a", 0.0605, 0.886, 0.3725], ["H", "2a", 0.0918, 0.3905, 0.8732], ["H", "2a", 0.0936, 0.1498, 0.7971], ["H", "2a", 0.1527, 0.9513, 0.057], ["H", "2a", 0.1634, 0.2391, 0.1702], ["H", "2a", 0.2223, 0.8057, 0.6054], ["H", "2a", 0.2287, 0.9504, 0.8548], ["H", "2a", 0.2779, 0.4466, 0.5346], ["H", "2a", 0.3191, 0.0565, 0.7234], ["H", "2a", 0.3897, 0.6948, 0.4313], ["H", "2a", 0.4247, 0.2874, 0.3731], ["H", "2a", 0.4467, 0.0133, 0.2646], ["O", "2a", 0.0186, 0.4449, 0.3166], ["O", "2a", 0.1081, 0.6619, 0.738], ["O", "2a", 0.1978, 0.3477, 0.5671], ["O", "2a", 0.2193, 0.8766, 0.35], ["O", "2a", 0.4604, 0.6008, 0.4883], ["N", "2a", 0.152, 0.5886, 1.012], ["N", "2a", 0.3411, 0.6474, 0.995], ["N", "2a", 0.479, 0.2105, 0.0049]], "relaxed_in": "r²SCAN+rVV10", "starting_structure": "a measured one from the Crystallography Open Database"}, "values": {"mean_charges_e": {"C": 0.56, "H": 0.19, "O": -1.16, "N": -0.17}, "charges_of_unlike_sites_e": {"C1": 0.36, "C2": 1.03, "C3": 0.48, "C4": 0.52, "C5": 0.46, "C6": 0.53, "C7": 0.51, "H1": 0.06, "H2": 0.63, "H3": 0.07, "H4": 0.06, "H5": 0.06, "H6": 0.06, "H7": 0.05, "H8": 0.02, "H9": 0.63, "H10": 0.04, "H11": 0.64, "H12": 0.04, "H13": 0.06, "O1": -1.14, "O2": -1.11, "O3": -1.19, "O4": -1.19, "O5": -1.19, "N1": -0.36, "N2": -0.18, "N3": 0.04}, "mean_basin_volumes_Å3": {"C": 6.4, "H": 5.0, "O": 14.0, "N": 14.6}}, "ground_state": {"method": "r²SCAN+rVV10", "program": "our DFT code", "energy_above_hull_meV_per_atom": 317, "magnetic_order": "none"}, "notes_on_the_results": {"notes": ["The basins leave out 3% of the cell, where the density is under 0.001 electrons per bohr³.", "The remaining notes are on the crystal's structure and ground state.", "Its volume ends 6% smaller than in the measured structure from which it began. The calculation leaves out thermal and zero-point expansion."]}, "run_times": {"this_property": ["Our DFT code, r²SCAN+rVV10 single point with Bader charges (56 atoms, 90 k-points): 28 s on 16 vCPUs (AMD EPYC)."]}}